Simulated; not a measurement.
{"conductor": "Rh (fcc)", "space_group": "Fm-3m (225)", "shape": "a free-standing (111) film", "atoms_in_the_bare_cut's_repeat": "Rh8", "cover_on_the_upper_face": "N", "nominal_thickness_nm_at_r²SCAN's_lattice": 1.76, "series": ["The (111) films of Rh (fcc), with N on the upper face", "Covers on the 1.76 nm (111) film of Rh (fcc)"], "about": "The ballistic conductance counts the channels that are open along the current, with the atoms at rest. It's the most that this perfect periodic structure could pass, with ideal contacts, and isn't a resistivity: a real line conducts far less once it's longer than a mean free path, and roughness can scatter its surface's states most.", "method": "Plane-wave PAW DFT in VASP, in r²SCAN, PBEsol and RPBE, at 450 eV, with the datasets N and Rh_pv, about 13 Å of vacuum and no dipole correction. The structure is r²SCAN's, and in PBEsol and RPBE it's scaled evenly to that method's own bulk volume, without being relaxed again. The self-consistent run, which gives the work function, has a Gaussian smearing of 0.06 eV, and k-points that span 60 Å or more. In its fixed potential we took the bands and their slopes at 170 k-points in r²SCAN. Our own script then continued each level linearly across its cell of that mesh, found the chemical potential at 300 K, and averaged the number of open channels over the electrons' energies. The bulk's values are calculated likewise, along the same direction. The nominal thickness is that of a layer that holds the conductor's atoms at the bulk's mean volume for an atom. The adsorption energy is over the bare film and half of a molecule of N2, at 0 K and with no zero-point energy, so a negative one binds. 1 fΩ m² is 10⁻¹⁵ Ω m², and one quantum is 77.5 µS.", "structure_found_by": "It's a flat cut through the crystal. It keeps r²SCAN's bulk lattice along its plane, in the shortest repeat. PBEsol relaxed all its atoms, both as cut and from a shaken start with no symmetry. The shaken one ended no lower, to within 5 meV, so r²SCAN then relaxed the other. Longer repeats and other packings weren't searched, so it needn't be the lowest form, and a real film might reconstruct or break up. One N atom in each 2 of those repeats was then set on the upper face at 6 places in turn, and the whole film was shaken and relaxed in PBEsol. Those ended up to 0.08 eV apart, and r²SCAN relaxed the lowest, in any symmetry that it nearly had and that cost it no energy. It did the same for the next that was over 0.02 eV higher, and this is the lower of the two. Other coverages, other orders and starts beneath the face weren't tried. The cover has one atom in every 2 repeats of the bare film, or 8.0 per nm². It's perfectly ordered, so it changes the bands but scatters nothing. Its atoms lie 2.7 Å apart, in rows that are 4.7 Å apart and run at 60° to [10-1] and 30° to [1-21]. r²SCAN's relaxation has 0.1 eV of smearing, and k-points that span 40 Å or more. With those it also tried a start with parallel moments and one with mixed signs. The cell is 0.004 eV lower with moments, so it was relaxed again with them, and the other methods start from those. Each method's final run also started from larger moments, whose state is taken, with no further relaxation, if it's over 3 meV lower. Another magnetic order may be lower still. The bare film, with which it's compared, is magnetic.", "tests": "Our sums gave free electrons' exact conductance within 1% in one, two and three dimensions, but they can miscount at a node or a small gap, usually upwards, unless the mesh there is very fine. Several metals' bulk conductances are within about 1% of those that a second code, our DFT code, gave by another method, and CoSi's and CuAl2's within 3%. A finer mesh moved most tested bulks' by at most about 1%. In seven films, of Cu, Ru, Mo, NiAl, MoP, CoSi and NbAs, a cutoff of 600 eV, 5 Å more vacuum, denser k-points or a finer mesh for the bands moved r²SCAN's conductance by at most 1.1%, its excess energy by 0.4% and its work function by 0.03 eV (0.7%). ", "lab_check": "The conductance hasn't been checked against measurements. The work functions missed our check, on 24 clean faces of ten elements, in films of 1.5 nm or more, against Derry, Kern and Worth's recommended values (as arXiv:1902.07811 quotes them). On average r²SCAN's were 0.28 eV (5.9%) off, PBEsol's 0.20 eV (4.2%) and RPBE's 0.41 eV (8.7%), mostly too low, where our mark was 5%. Their changes between faces were 38 to 43% off, against a mark of 35%, though about 89% had the right sign.", "doubts": ["Some of these results are doubtful; see the notes after them."], "results": {"r²SCAN": {"ballistic_conductance_along": {"[10-1]": {"in_quanta_of_2e2_over_h_per_nm_of_width": 34.6, "per_area_of_the_cross_section_per_fOhm_m2": 1.53, "the_bulk's_per_fOhm_m2": 2.31, "over_the_bulk's": 0.66, "over_the_bare_film's": 0.845, "quanta_with_the_chemical_potential_shifted_by_eV": {"-0.2": 35.6, "-0.1": 36.1, "+0.1": 33.6, "+0.2": 32.7}, "percent_in_the_up_spin": 49, "conductivity_over_the_bulk's_if_all_states_had_one_lifetime": 0.438}, "[1-21]": {"in_quanta_of_2e2_over_h_per_nm_of_width": 35.5, "per_area_of_the_cross_section_per_fOhm_m2": 1.57, "the_bulk's_per_fOhm_m2": 2.31, "over_the_bulk's": 0.679, "over_the_bare_film's": 0.886, "quanta_with_the_chemical_potential_shifted_by_eV": {"-0.2": 36.5, "-0.1": 36.8, "+0.1": 34.7, "+0.2": 33.4}, "percent_in_the_up_spin": 48, "conductivity_over_the_bulk's_if_all_states_had_one_lifetime": 0.479}}, "density_of_states_at_the_chemical_potential_per_eV_and_atom_of_the_conductor": 1.31, "the_bulk's_density_of_states": 1.23, "mean_of_the_two_faces'_work_functions_eV": 5.6, "adsorption_energy_eV_per_atom": 0.03, "moments_in_the_atoms'_spheres_muB": {"least": -0.05, "most": 0.32, "sum": 0.73}}, "PBEsol": {"lengths_scaled_by": 0.9935, "ballistic_conductance_along": {"[10-1]": {"in_quanta_of_2e2_over_h_per_nm_of_width": 35.1, "per_area_of_the_cross_section_per_fOhm_m2": 1.56, "the_bulk's_per_fOhm_m2": 2.33, "over_the_bulk's": 0.671, "over_the_bare_film's": 0.862, "quanta_with_the_chemical_potential_shifted_by_eV": {"-0.2": 36.0, "-0.1": 37.1, "+0.1": 34.3, "+0.2": 33.3}, "conductivity_over_the_bulk's_if_all_states_had_one_lifetime": 0.439}, "[1-21]": {"in_quanta_of_2e2_over_h_per_nm_of_width": 36.1, "per_area_of_the_cross_section_per_fOhm_m2": 1.6, "the_bulk's_per_fOhm_m2": 2.32, "over_the_bulk's": 0.69, "over_the_bare_film's": 0.91, "quanta_with_the_chemical_potential_shifted_by_eV": {"-0.2": 37.0, "-0.1": 37.4, "+0.1": 35.0, "+0.2": 34.1}, "conductivity_over_the_bulk's_if_all_states_had_one_lifetime": 0.475}}, "density_of_states_at_the_chemical_potential_per_eV_and_atom_of_the_conductor": 1.41, "the_bulk's_density_of_states": 1.24, "mean_of_the_two_faces'_work_functions_eV": 5.65, "adsorption_energy_eV_per_atom": -0.18, "moments_in_the_atoms'_spheres_muB": "none"}, "RPBE": {"lengths_scaled_by": 1.0128, "ballistic_conductance_along": {"[10-1]": {"in_quanta_of_2e2_over_h_per_nm_of_width": 34.7, "per_area_of_the_cross_section_per_fOhm_m2": 1.51, "the_bulk's_per_fOhm_m2": 2.26, "over_the_bulk's": 0.669, "over_the_bare_film's": 0.871, "quanta_with_the_chemical_potential_shifted_by_eV": {"-0.2": 35.5, "-0.1": 36.4, "+0.1": 33.5, "+0.2": 32.5}, "conductivity_over_the_bulk's_if_all_states_had_one_lifetime": 0.439}, "[1-21]": {"in_quanta_of_2e2_over_h_per_nm_of_width": 35.4, "per_area_of_the_cross_section_per_fOhm_m2": 1.54, "the_bulk's_per_fOhm_m2": 2.26, "over_the_bulk's": 0.684, "over_the_bare_film's": 0.913, "quanta_with_the_chemical_potential_shifted_by_eV": {"-0.2": 36.5, "-0.1": 36.8, "+0.1": 34.2, "+0.2": 33.3}, "conductivity_over_the_bulk's_if_all_states_had_one_lifetime": 0.474}}, "density_of_states_at_the_chemical_potential_per_eV_and_atom_of_the_conductor": 1.55, "the_bulk's_density_of_states": 1.38, "mean_of_the_two_faces'_work_functions_eV": 5.41, "adsorption_energy_eV_per_atom": 0.35, "moments_in_the_atoms'_spheres_muB": "none"}}, "agreement_on_the_conductance_per_area": {"[10-1]": {"range_across_methods_as_percent_of_their_mean": 3, "it_is": "below the bulk's in every method"}, "[1-21]": {"range_across_methods_as_percent_of_their_mean": 4, "it_is": "below the bulk's in every method"}}, "inside_the_film": {"about": "In r²SCAN. The shares of the conductance along [10-1] weigh each state by its projections on the atoms' spheres, which favour d orbitals.", "layers": 8, "spacings_of_the_top_layers_in_the_bulk_and_here_A": [[2.197, 2.279], [2.197, 2.18], [2.197, 2.198]], "the_cover": {"atoms_per_nm2": 8.0, "height_over_the_conductor's_highest_atom_A": 1.07, "bonds_within_1.25_times_its_shortest_A": {"Rh": [1.85, 1.94, 1.94]}, "percent_of_the_conductance": 0.8}, "percent_of_the_conductance_by_layer_from_the_top": [["Rh2", 9.4], ["Rh2", 13.4], ["Rh2", 12.7], ["Rh2", 12.3], ["Rh2", 12.3], ["Rh2", 11.4], ["Rh2", 13.4], ["Rh2", 14.2]]}, "structure_in_r²SCAN": {"repeat_A": [[4.0353, 2.3298, 0.0], [-1.3451, 2.3298, 0.0]], "currents'_directions": {"[10-1]": [1.0, 0.0, 0.0], "[1-21]": [0.0, -1.0, 0.0]}, "atoms_A": [["Rh", 1.345, 0.772, 7.552], ["Rh", 0.001, -0.004, 9.711], ["Rh", 2.693, 1.551, 11.889], ["Rh", 1.35, 0.775, 14.091], ["Rh", 0.005, -0.001, 16.298], ["Rh", 2.699, 1.554, 18.507], ["Rh", 1.347, 0.773, 20.641], ["Rh", 0.007, 0.0, 22.922], ["Rh", 2.689, 3.101, 7.554], ["Rh", 1.347, 2.326, 9.707], ["Rh", 4.039, 3.881, 11.891], ["Rh", 2.693, 3.103, 14.1], ["Rh", 1.351, 2.329, 16.292], ["Rh", 4.046, 3.885, 18.479], ["Rh", 2.699, 3.107, 20.705], ["Rh", 1.386, 2.349, 22.983], ["N", 1.272, 0.73, 24.052]], "their_moments_muB": [0.31, 0.14, -0.05, -0.04, 0.01, 0.02, 0.02, 0.0, 0.34, 0.14, -0.05, -0.04, 0.02, 0.03, 0.01, 0.01, 0.0]}, "notes_on_the_results": {"doubts": ["It has moments in r²SCAN, unlike the bulk in these runs. r²SCAN tends to overestimate a metal's moments, so they may be too large or spurious.", "The methods differ by over half on the largest moment, which is part of their spread.", "In r²SCAN the cover is unstable to its molecules at this coverage.", "Of the bare film. The density hadn't fully settled in the relaxation's last step, so the structure and the moments that are listed with it are less sure.", "Of the bare film. The largest moment in r²SCAN was 0.44 μB in the relaxation, and 0.25 μB in a final run from those moments, with a narrower smearing and denser k-points, so the moments are unsure."]}, "run_times": ["r²SCAN relaxation of a bulk crystal, in VASP, 2 runs (1 atoms): 15 to 30 s each on 16 vCPUs (AMD EPYC).", "r²SCAN bands of a bulk crystal, in VASP (1 atoms): 231 s on 16 vCPUs (Intel Xeon).", "PBEsol relaxation of a bulk crystal, in VASP, 2 runs (1 atoms): 5 to 12 s each on 16 vCPUs (AMD EPYC).", "PBEsol bands of a bulk crystal, in VASP (1 atoms): 99 s on 16 vCPUs (AMD EPYC).", "RPBE relaxation of a bulk crystal, in VASP, 2 runs (1 atoms): 14 to 16 s each on 16 vCPUs (AMD EPYC).", "RPBE bands of a bulk crystal, in VASP (1 atoms): 103 s on 16 vCPUs (AMD EPYC).", "PBEsol relaxation of a film, in VASP, 10 runs (8 to 17 atoms): 129 to 4,790 s each on 16 vCPUs (AMD EPYC, Intel Xeon).", "r²SCAN relaxation of a film, in VASP, 6 runs (8 to 17 atoms): 363 to 3,763 s each on 16 vCPUs (AMD EPYC, Intel Xeon).", "r²SCAN single point of a film, in VASP, 10 runs (8 to 17 atoms): 404 to 10,472 s each on 16 vCPUs (AMD EPYC, Intel Xeon).", "r²SCAN bands of a film, in VASP, 2 runs (8 to 17 atoms): 1,287 to 15,395 s each on 16 vCPUs (AMD EPYC, Intel Xeon).", "r²SCAN single point of a bulk crystal, in VASP (1 atoms): 71 s on 16 vCPUs (Intel Xeon).", "PBEsol bands of a film, in VASP, 2 runs (8 to 17 atoms): 457 to 3,782 s each on 16 vCPUs (AMD EPYC).", "PBEsol single point of a film, in VASP, 4 runs (8 to 17 atoms): 298 to 2,387 s each on 16 vCPUs (AMD EPYC, Intel Xeon).", "PBEsol single point of a bulk crystal, in VASP (1 atoms): 22 s on 16 vCPUs (AMD EPYC).", "RPBE bands of a film, in VASP, 2 runs (8 to 17 atoms): 663 to 3,970 s each on 16 vCPUs (AMD EPYC, Intel Xeon).", "RPBE single point of a film, in VASP, 4 runs (8 to 17 atoms): 261 to 1,879 s each on 16 vCPUs (AMD EPYC, Intel Xeon).", "RPBE single point of a bulk crystal, in VASP (1 atoms): 17 s on 16 vCPUs (AMD EPYC).", "PBEsol relaxation of a film, in VASP, which ended unfinished (17 atoms): 5,514 s on 16 vCPUs (AMD EPYC).", "r²SCAN relaxation of a molecule, in VASP, 2 runs (2 atoms): 21 to 35 s each on 16 vCPUs (AMD EPYC).", "r²SCAN single point of a molecule, in VASP (2 atoms): 20 s on 16 vCPUs (AMD EPYC).", "PBEsol relaxation of a molecule, in VASP, 2 runs (2 atoms): 8 to 25 s each on 16 vCPUs (AMD EPYC, Intel Xeon).", "PBEsol single point of a molecule, in VASP (2 atoms): 11 s on 16 vCPUs (AMD EPYC).", "RPBE relaxation of a molecule, in VASP, 2 runs (2 atoms): 7 to 18 s each on 16 vCPUs (AMD EPYC, Intel Xeon).", "RPBE single point of a molecule, in VASP (2 atoms): 19 s on 16 vCPUs (AMD EPYC)."]}